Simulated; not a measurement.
{"property": "formation energy and charge levels of a defect in a 2D semiconductor or insulator", "host": "monolayer WSe₂ (2H) under 2% biaxial tension", "formula": "WSe2", "defect": "an adatom of Bi", "symbol": "Bi_ad", "series": ["Adatoms on monolayer WSe₂ under 2% biaxial tension, with what is put in changing", "Bi_ad in monolayer WSe₂, with the biaxial strain changing"], "method": "Plane-wave PAW DFT in our DFT code, on a free-standing monolayer that repeats only in its plane, with no symmetry and no vibrations. r²SCAN+rVV10 made 99 rough relaxations in a cell of 48 sites at one k-point, from different sites, remade bonds, random moves and net spins, and from the lowest neutral shapes among 120 relaxations in a learned potential. The search had no starts from the learned potential PET-MAD. In 3,051 other cases its starts gave a neutral form over 0.1 eV (4% of a typical gap) below the other first starts' in 1.0%, and such a form of another defect in 2.4%. That test covered only neutral states. r²SCAN+rVV10 relaxed the lowest few at each charge in the main cell of 108 sites at Γ, and HSE06, which has no dispersion here, relaxed the lowest few of those, and each charge's shape at the next. r²SCAN+rVV10 also tried HSE06's lowest. rev-vdW-DF2 relaxed only r²SCAN+rVV10's lowest, or failing that HSE06's. Each of these three functionals has its own lattice, which is strained and held. Forces were brought under 0.025 eV/Å. The charges from −2 to +2 were tried. The screened hybrid is a single point on HSE06's structure. It is r²SCAN with a share of exact exchange that follows the sheet's calculated screening, from 6% at short range to 100% at long range. Spin–orbit coupling is only in the values that name it, which are single points with any moment along the normal. Each listed charge's lowest state in the main cell was tested by our DFT code's search for lower electronic states. A charged cell is corrected to a lone defect by our own form of the dielectric-slab correction (after Komsa and others, Phys. Rev. X 4, 031044), with r²SCAN+rVV10's static polarisabilities and the far atoms' potentials.", "lab_check_and_known_error": "This kind missed its lab check for levels, sites and ionisation energies, and passed it for the type of doping. The levels were measured by tunnelling in Mo and W dichalcogenides on substrates, while these sheets are free, and are themselves uncertain by 0.1 to 0.35 eV. With spin–orbit shifts added, HSE06's one-electron levels missed 21 measured depths by 0.30 eV on average (14% of the gap, against a mark of 10%), mostly by being shallower, and ordered 87% of clearly different pairs rightly. Its charge transition levels missed 12 by 0.29 eV (15%), the screened hybrid's by 0.27 (14%), and both ordered only 55% rightly. HSE06 had the measured type of doping in 24 of 26 cases, and the site, shape or spin in 10 of 14, some of them measured on thicker crystals, and two hosts' ionisation energies missed by 3% on average. Before doubtful measurements were set aside those were 25 of 29, 10 of 15 and, for three hosts, 6%. No formation energy was checked against a measurement. In r²SCAN+rVV10, and mostly in Mo and W dichalcogenides, a cell about twice as large moved formation energies and levels by 0.02 eV on average (under 1% of the mean energy or gap), though a shallow carrier's can move by 0.2. In that functional VASP repeated 49 formation energies to 0.02 eV on average (0.7% of their mean size), and 99 levels to under 0.01 eV (0.3% of the gap). In 59 cases from across this kind, a search with three times the starts found an HSE06 state that was over 0.1 eV lower (4% of a typical gap) at 10 of 195 charges, by up to 0.85 eV, though at none in a Mo or W dichalcogenide.", "definitions": "A defect counts as named while its guests stay near their sites and no other atom leaves its own by most of a bond. Other defects of the same atoms, such as swaps, weren't searched in full. Charge transition levels are thermodynamic, between the lowest shapes and spins found at each charge, and include the weakly screened energy of charging a sheet in vacuum. Of the band gaps, only the screened hybrid's and G₀W₀'s have that energy too, so a level just beyond another method's edge (a negative depth) can be inside a free sheet's gap. The screened hybrid's depths can be a few tenths of an eV too large, as its gap is mostly wider than G₀W₀'s and lacks spin–orbit coupling. A substrate or a dielectric would narrow the gap, and make donors and acceptors shallower. A carrier spreads over the cell if its mean weight on the outer half of the atoms is over 60% of that on all. A charge that is only such a carrier isn't counted, and a method that doesn't hold a charge has no value for its levels. A defect that is positive at mid-gap acts as a donor, and one that is negative as an acceptor, while a neutral one may still be a deep trap. There two charges are given where a level lies within 0.1 eV, and a neutral defect's spread carrier counts as given up. The screening length is 2π times the in-plane polarisability. One-electron levels are Kohn–Sham eigenvalues above that method's valence band, aligned by the far atoms with no charge correction. They're among the ten bands on either side of the last filled one, less those that spread over the cell. Without spin or spin–orbit coupling each holds two electrons. HSE06's solid reservoirs have r²SCAN+rVV10's cells, which are scaled to its own minimum unless they hold layers, chains or molecules. In a limit that is rich in one of the host's elements, the monolayer sets the other's, and no further compound is considered. A method in which the monolayer is unstable against its elements has no such limits. Heights count from the bent sheet, and nearest atoms are in Å from the defect's middle, with z along the normal. Moments are Hirshfeld's. A small v is a vacancy.", "notes": ["Bi_ad(+1) ended with other moments in r²SCAN+rVV10 with spin–orbit coupling than it started with.", "Bi_ad(0) has its shortest bond at 3.67 Å in r²SCAN+rVV10, which has dispersion, against HSE06's 3.96.", "At the charge +2, HSE06 didn't hold a further hole at the defect.", "In r²SCAN+rVV10 the level to the charge -1 lies well inside the conduction band, and isn't listed.", "At the charge -2, r²SCAN+rVV10 didn't hold a further electron at the defect."], "host_values": {"lattice_constants_Å": {"HSE06": [3.353], "r²SCAN+rVV10": [3.365], "rev-vdW-DF2": [3.37]}, "bonds_in_HSE06_Å": {"W–Se": [2.54]}, "band_gap_eV": {"HSE06": 1.79, "screened hybrid": 2.29, "r²SCAN+rVV10": 1.46, "rev-vdW-DF2": 1.37, "r²SCAN+rVV10 with spin–orbit coupling": 1.17}, "valence_band_from_the_vacuum_eV": {"HSE06": -5.56, "screened hybrid": -5.84, "r²SCAN+rVV10": -5.44, "rev-vdW-DF2": -5.41, "r²SCAN+rVV10 with spin–orbit coupling": -5.17}, "static_screening_length_in_r²SCAN+rVV10_Å": 45.5, "formation_energy_eV_per_formula_unit": {"HSE06": -1.91, "r²SCAN+rVV10": -1.59, "rev-vdW-DF2": -1.45}}, "formation_energy_when_neutral_eV": {"from solid Bi (R-3m)": {"HSE06": 2.24, "r²SCAN+rVV10": 2.25, "rev-vdW-DF2": 2.44}}, "energy_released_as_the_free_neutral_atom_joins_the_sheet_eV": {"HSE06": 0.05, "r²SCAN+rVV10": 0.29, "rev-vdW-DF2": 0.34}, "charge_with_the_Fermi_level_at_mid_gap": {"HSE06": "0", "screened hybrid": "0", "r²SCAN+rVV10": "0", "rev-vdW-DF2": "0"}, "charges_stable_within_the_gap": {"HSE06": [1, 0], "screened hybrid": [1, 0]}, "charge_transition_levels": [{"transition": "(+1/0)", "from_the_vacuum_eV": {"HSE06": -5.29, "screened hybrid": -5.33, "r²SCAN+rVV10": -5.27, "rev-vdW-DF2": -5.23, "r²SCAN+rVV10 with spin–orbit coupling": -5.22}, "above_the_valence_band_eV": {"HSE06": 0.28, "screened hybrid": 0.51, "r²SCAN+rVV10": 0.17, "rev-vdW-DF2": 0.17, "r²SCAN+rVV10 with spin–orbit coupling": -0.05}, "below_the_conduction_band_eV": {"HSE06": 1.52, "screened hybrid": 1.77, "r²SCAN+rVV10": 1.29, "rev-vdW-DF2": 1.2, "r²SCAN+rVV10 with spin–orbit coupling": 1.22}}], "agreement_of_the_methods": "HSE06, r²SCAN+rVV10 and rev-vdW-DF2 agree on the sign of the formation energy from the elements, and span 0.20 eV, or 8% of the largest. HSE06, screened hybrid, r²SCAN+rVV10 and rev-vdW-DF2 agree on its charge at mid-gap. From the vacuum, the 4 functionals' (+1/0) levels span 0.10 eV, or 6% of HSE06's gap.", "states": [{"charge": 1, "method": "HSE06", "net_spin_μB": 2, "structure": "One Bi lies 2.62 Å beyond the sheet's outer plane of atoms, in line with a site of Se along the normal, with 1 Se at 2.71 Å.", "largest_moments_μB": ["Bi 1.80"], "Bader_charges_e": ["Bi +0.56"], "one_electron_levels_in_the_gap_eV": {"HSE06": ["1.37: up, empty, 48% on Bi, 28% on Se, 24% on W", "1.04 (×2): down, empty, 75% on Bi, 15% on Se, 10% on W"], "r²SCAN+rVV10 with spin–orbit coupling": ["0.19 (×2): empty"]}, "charge_correction_eV": 0.89, "nearest_atoms": ["Bi 0.00 0.00 4.27", "Se -0.01 0.00 1.56", "Se 1.68 -2.92 1.65", "Se 3.37 0.00 1.65", "Se -1.69 -2.92 1.65", "Se 1.68 2.93 1.65", "Se -3.38 0.00 1.65", "Se -1.69 2.93 1.65"]}, {"charge": 0, "method": "HSE06", "net_spin_μB": 3, "structure": "One Bi lies 3.46 Å beyond the sheet's outer plane of atoms, in a hollow, with 3 Se at 3.96 Å. No covalent bond's length joins the Bi to the sheet.", "largest_moments_μB": ["Bi 2.78"], "Bader_charges_e": ["Bi +0.05"], "one_electron_levels_in_the_gap_eV": {"HSE06": ["0.09: up, filled, 52% on Bi, 29% on W, 20% on Se"], "r²SCAN+rVV10 with spin–orbit coupling": ["0.50: filled"]}, "nearest_atoms": ["Bi 0.00 0.00 5.10", "Se 0.00 -1.93 1.64", "Se -1.68 0.97 1.64", "Se 1.68 0.97 1.64", "Se -3.35 -1.93 1.64", "Se 3.36 -1.93 1.64", "Se 0.00 3.88 1.64"], "next_states_found": [{"higher_by_eV": {"HSE06": 0.4}, "net_spin_μB": 1, "structure": "One Bi lies 2.61 Å beyond the sheet's outer plane of atoms, in line with a site of Se along the normal, with 1 Se at 2.66 Å."}]}], "lowest_neutral_shapes_of_the_search": [{"method": "r²SCAN+rVV10, roughly, in the small cell", "above_the_lowest_eV": 0.0, "net_spin_μB": 3, "structure": "One Bi lies 3.13 Å beyond the sheet's outer plane of atoms, in a hollow, with 3 Se at 3.67 and 3.69 (×2) Å. No covalent bond's length joins the Bi to the sheet."}, {"method": "r²SCAN+rVV10, roughly, in the small cell", "above_the_lowest_eV": 0.35, "net_spin_μB": 1, "structure": "One Bi lies 2.59 Å beyond the sheet's outer plane of atoms, in line with a site of Se along the normal, with 1 Se at 2.65 Å."}, {"method": "r²SCAN+rVV10, roughly, in the small cell", "above_the_lowest_eV": 0.47, "net_spin_μB": 1, "structure": "One Bi lies 2.86 Å beyond the sheet's outer plane of atoms, in a hollow, with 3 Se at 3.41 and 3.48 (×2) Å."}, {"method": "r²SCAN+rVV10, roughly, in the small cell", "above_the_lowest_eV": 0.47, "net_spin_μB": 1, "structure": "One Bi lies 2.80 Å beyond the sheet's outer plane of atoms, leaning from its nearest atom, with 1 Se at 3.09 Å."}], "run_times": ["r²SCAN+rVV10 single point in our DFT code (48 atoms): 22 s on 4 vCPUs (AMD EPYC).", "r²SCAN+rVV10 rough relaxations of the search, up to eight in turn, in our DFT code, 18 runs (49 atoms): 86 to 11,312 s each on 4 vCPUs (AMD EPYC 9755).", "relaxations with a learned potential, and not DFT (49 atoms): 5 s on one shared H100.", "r²SCAN+rVV10 single point in our DFT code, 4 runs (108 to 109 atoms): 34 to 227 s each on 16 vCPUs (AMD EPYC, AMD EPYC 9755).", "r²SCAN+rVV10 relaxation in our DFT code, 11 runs (109 atoms): 188 to 10,357 s each on 16 vCPUs (AMD EPYC 9755, Intel Xeon 6975P-C).", "HSE06 single point in our DFT code (108 atoms): 14 s on one H200.", "HSE06 relaxation in our DFT code, 6 runs (109 atoms): 19 to 37 s each on one H100.", "HSE06 search for a lower electronic state in our DFT code, 2 runs (109 atoms): 34 s each on one H100.", "r²SCAN+rVV10 search for a lower electronic state in our DFT code, 2 runs (109 atoms): 398 to 506 s each on 16 vCPUs (AMD EPYC 9755).", "screened hybrid single point in our DFT code (108 atoms): 32 s on one H200.", "screened hybrid single point with a search for a lower electronic state in our DFT code, 2 runs (109 atoms): 88 to 111 s each on one H100.", "rev-vdW-DF2 single point in our DFT code (108 atoms): 33 s on 16 vCPUs (AMD EPYC).", "rev-vdW-DF2 relaxation with a search for a lower electronic state in our DFT code, 2 runs (109 atoms): 288 to 314 s each on 16 vCPUs (AMD EPYC 9755).", "r²SCAN+rVV10 spin–orbit single point in our DFT code (108 atoms): 16 s on one H200.", "r²SCAN+rVV10 spin–orbit single point with a search for a lower electronic state in our DFT code, 2 runs (109 atoms): 36 to 68 s each on one H100."]}